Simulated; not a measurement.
{"defect": "a vacancy of O", "passivant": "NH", "place": "0.2 Å into the amorphous SiO₂ from interface 1, Si(001) under SiO₂", "stack": "SiO₂ on Si(001) (model 2)", "series": ["the passivants of one O vacancy (at O183, a vacancy of O) in a stack of SiO₂ on Si(001) (model 2), by the passivant", "NH at the O vacancy of amorphous SiO₂ in a stack of SiO₂ on Si(001) (model 2), by its depth at interface 1, Si(001) under SiO₂"], "model": "The clean cell has 257 atoms and is 12.2 × 12.2 Å in the plane. It repeats 18 Å of Si and 12 Å of amorphous SiO₂, with no vacuum. In the plane the Si has r²SCAN's lattice constant (a = 5.444 Å). The film is one small, fully bonded network of about 2.2 g/cm³, which stands in for the glass. The channel's atoms with one, two and three bonds to O number 5, 4 and 3 at interface 1, and 3, 4 and 5 at interface 2. The cell is one of 48 networks that were annealed by switching bonds under a model of springs, with six H atoms on chosen sorts of site. The learned potential PET-MAD relaxed the lowest, and r²SCAN chose among eight for a low energy, a clean gap, a small field in the channel and a usual density. The cell was aged until 47 anneals and pushes with PET-MAD proposed nothing that r²SCAN put 0.01 eV lower. r²SCAN then relaxed its atoms and its period. A real interface has many local structures, and this is only one.", "method": "Plane-wave PAW DFT in our DFT code, with waves that fade out about a cutoff of 510 eV and end at 561, the one k-point (¼, ¼, ¼) and 0.01 eV of Gaussian smearing. The meta-GGA r²SCAN and the screened hybrid HSE06 each relaxed all the atoms, at a fixed lattice. The learned potential PET-MAD, which knows no charge, relaxed 46 starts of the bare defect and 82 with the passivant, and proposed their forms. Rough neutral single points, and then the relaxed states' orbitals, suggested which charges could be stable with the Fermi level between about -1.6 and 2.7 eV on HSE06's scale below. No charge past ±4 was tried, nor past ±2 in a cell that differs from the clean one only by an O atom or an added H. r²SCAN relaxed the likeliest forms, and any that were built by rule, with the charge +2, +1, 0, −1 or −2 when bare and +2, +1, 0, −1 or −2 with the passivant. In each charge that the bare defect or the passivated one held, it also relaxed any new form among the lowest two that another learned potential found from those forms and 32 or more distortions. For the bare and the passivated defect that search had two rounds, whose starts and forms are counted together, repeats included. The second had more and other distortions, and handed up to twice as many forms to r²SCAN. HSE06 relaxed the lowest of them, and further starts. Each charge's lowest state was then solved again with a free spin and a search for lower electronic states. A charge counts only if it stays at the defect, and its periodic images are removed by this study's own solution of Komsa and Pasquarello's model for layered dielectrics. The single points are only of the charges that HSE06 holds. So small a cell can't show a shallow level. A layer's band edges are calculated apart, in the same functional on a k-mesh, and lined up by the potential at its inner atoms. They are the bulk material's, and lack a thin layer's confinement, though a monolayer's are those of the lone sheet. A crystal's have r²SCAN's shift from spin–orbit coupling, which nothing else has, and a glass's lie in the tails of its bands. No energy has vibrations or temperature.", "known_errors": "Against 10 measured activation energies of H₂'s reaction with dangling bonds and of the H's loss, with zero-point terms, HSE06 was 0.35 eV off on average (16% of their size). That missed our marks, but beat predicting no change between like cases. The others' mean misses were: HISS 0.36 eV (17%), r²SCAN 0.39 eV (18%). At the Si and Ge of a channel, its barriers counted from H₂ in the gas were on average 0.33 eV too low (21%), and its energies to free an H atom 0.48 eV too high (18%). Some of the measured barriers count from H₂ dissolved in the oxide, which could move that first error by 0.1 eV (6%) either way. Those are all in Si, SiGe, SiC or SiO₂, and no other material's, passivant's or step's energy was checked. r²SCAN's anharmonic X–H stretches were on average 2.6% from 12 measured ones, some of them on free surfaces. That failed our check, as it did no better between like cases than predicting no change. Against 10 measured levels of dangling bonds at Si and SiC under SiO₂, HSE06 was 0.58 eV off on average (28% of the gap). That failed our check, as it did no better between like cases than predicting no change. On Si its +1/0 levels were on average 0.31 eV too low (28%), and its 0/−1 levels 0.13 eV too high (12%). On SiC those of a C adatom over a second-layer C, which may not be the measured centre, were 2.01 eV too high (62%). Against 46 measured levels of main-group defects in bulk crystals, placed in the middle of such stacks' channels, HSE06 gave a value for 43, and was 0.13 eV off on average (7% of the gap). That missed our marks, but beat predicting no change between like cases. Against 24 measured levels of transition metals placed likewise, HSE06 was 0.18 eV off on average (13% of the gap). That passed our check. Against 9 measured levels in insulators, which are less surely assigned, HSE06 gave a value for 7, and was 0.54 eV off on average (8% of the insulator's calculated gap), mostly too low. That missed our marks, but beat predicting no change between like cases. Against 36 measured valence offsets at insulators, HSE06 was 0.73 eV off on average (36% of their size), mostly too low. That missed our marks, but beat predicting no change between like cases. HSE06's isotropic hyperfine couplings were a median of 22% from 9 measured ones. That missed our marks, but beat predicting no change between like cases. This stack's HSE06 barrier for holes from Si into amorphous SiO₂, as a mean over its interfaces, is 0.73 eV (16%) under the median of 4 laboratories' measurements. This stack's HSE06 barrier for electrons from the valence edge of Si into amorphous SiO₂, as a mean over its interfaces, is 0.51 eV (12%) under the median of 2 laboratories' measurements. A 4×4 k-mesh moved r²SCAN's formation energies of seven defects by up to 0.03 eV (about 1%) in a stack on Si that is 12 Å wide, and a Si vacancy's by 0.18 eV (about 5%) in one of 11 Å. The search for forms had one round unless the method says two, and it can miss a lower one, above all in a glass. After one round, a harder search put some charge over 0.1 eV lower in r²SCAN in 18 of 70 random defects, by 0.55 eV on average (19% of those formation energies) and up to 1.3. After two, a third round did so in 8 of 50 others, by 0.47 eV on average (23% of those formation energies) and up to 1.0. A state with fewer than two unpaired electrons had our DFT code's light search for lower electronic states, and its standard one lowered none of 180 such states. In 139 defects, VASP's r²SCAN levels on the same structures differed by 0.02 eV on average (0.8% of the first layer's HSE06 gap). In 73 cases drawn at random, a wider search from another seed found a passivated form over 0.1 eV lower in r²SCAN for 21, by up to 3.44 eV (74% of its binding energy). In 69 cases, VASP's r²SCAN binding energy on the same structures differed by 0.03 eV on average (0.5%).", "notes": ["In HSE06's charge −1 the group has come apart, as H259 has left it.", "In HSE06's charge −2 the group has come apart, as H259 has left it.", "At a level outside the gap of Si, one of the two charges would in time give its carrier to those bands. It stays at the defect here, since this thin cell's gap is wider or its own atoms hold it.", "Bare: The defect may have further levels in its own layer's wider gap, since a charge whose orbital lies in the bands of Si can't be kept on it here.", "With the passivant: In charge −1 and −2 the atoms ended in different forms in HSE06 and r²SCAN, so part of their difference is one of structure.", "With the passivant: The defect may have further levels in its own layer's wider gap, since a charge whose orbital lies in the bands of Si can't be kept on it here.", "Bare: In a separate study of the same states, a cell of twice the area moved HSE06's level +2/+1 by -0.11 eV (10% of the gap). So the levels aren't converged to better than that."], "conventions": "Edges, levels and orbitals count from each functional's own valence edge of Si, where that layer comes nearest to the bare defect. A built-in field makes that edge vary with depth, which moves any energy that changes the charge. A binding energy is what it takes to remove the passivant, and a reaction energy is negative where passivation gives energy off. An energy at an edge or at mid-gap has the Fermi level there in Si, and each defect in its lowest held charge. Atoms keep their numbers in the clean stack, added ones follow those, and z runs across the layers. Each near atom is at its periodic image nearest the defect, so a bond may cross the cell's edge. An IAO charge is an atom's charge in our DFT code's intrinsic atomic orbitals.", "band_edges_eV": {"HSE06": {"Si": {"valence": 0.0, "conduction": 1.13}, "amorphous SiO₂": {"valence": -3.76, "conduction": 3.71}}, "HISS": {"Si": {"valence": 0.0, "conduction": 1.41}, "amorphous SiO₂": {"valence": -4.24, "conduction": 4.3}}, "TASK": {"Si": {"valence": 0.0, "conduction": 1.0}, "amorphous SiO₂": {"valence": -3.48, "conduction": 5.02}}, "r²SCAN": {"Si": {"valence": 0.0, "conduction": 0.76}, "amorphous SiO₂": {"valence": -3.16, "conduction": 3.2}}, "G₀W₀ from HSE06, in the bulk crystal, on HSE06's scale, with no like correction to the defect's levels": {"known_error": "G₀W₀'s edges aren't shown to be better than the hybrids'. It has no vertex terms or vibrations, its gap of Si is 1.41 eV, or 26% over the 1.12 measured at room temperature, and a start from r²SCAN made seven crystals' gaps 6 to 15% narrower.", "Si": {"valence": -0.55, "conduction": 0.86}}}, "binding_energy_eV": {"against a free NH radical": {"with both in charge 0": {"HSE06": 6.31, "HISS": 6.48, "r²SCAN": 6.37}, "at the valence edge": {"HSE06": 6.31, "HISS": 6.48, "r²SCAN": 6.37}, "at mid-gap": {"HSE06": 6.31, "HISS": 6.48, "r²SCAN": 6.37}, "at the conduction edge": {"HSE06": 6.31, "HISS": 6.48, "r²SCAN": 6.37}}}, "reaction_energy_at_mid-gap_eV": {"exchanging atoms with N₂ molecules and H₂ molecules": {"HSE06": -2.84, "HISS": -3.18, "r²SCAN": -2.91}, "from NH₃, giving off H₂": {"HSE06": -1.73, "HISS": -1.95, "r²SCAN": -1.92}}, "effect on the gap of Si": {"bare, it is neutral across the gap; with the passivant, it is neutral across the gap": ["HSE06", "HISS", "TASK", "r²SCAN"]}, "lowest_held_charges_as_the_Fermi_level_rises_through_that_gap": {"bare": {"HSE06": ["0"], "HISS": ["0"], "TASK": ["0"], "r²SCAN": ["0"]}, "passivated": {"HSE06": ["0"], "HISS": ["0"], "TASK": ["0"], "r²SCAN": ["0"]}}, "charge_transition_levels_eV": {"bare": {"+2/+1, which are never the lowest together in HSE06": {"HSE06": -0.23, "HISS": -0.15, "TASK": -0.6, "r²SCAN": -0.46}, "+2/0": {"HSE06": -1.12, "HISS": -1.0, "TASK": -1.49, "r²SCAN": -1.36}, "+1/0, which are never the lowest together in HSE06": {"HSE06": -2.02, "HISS": -1.86, "TASK": -2.39, "r²SCAN": -2.26}}, "passivated": {"0/−1, which are never the lowest together in HSE06": {"HSE06": 3.02, "HISS": 3.31, "TASK": 2.71, "r²SCAN": 2.62}, "0/−2": {"HSE06": 2.12, "HISS": 2.42, "TASK": 1.9, "r²SCAN": 1.77}, "−1/−2, which are never the lowest together in HSE06": {"HSE06": 1.21, "HISS": 1.53, "TASK": 1.09, "r²SCAN": 0.91}}}, "agreement_of_the_functionals": {"spread_of_the_binding_energy_at_mid-gap": "0.17 eV, or 3% of HSE06's binding energy", "all_give_the_reaction_with_the_elements_one_sign": true}, "bare_at_mid-gap_in_HSE06": [{"charge": "0", "net_spin_moment_mu_B": 0, "atoms": [{"atom": "Si161", "bonds_angstrom": {"O224": 1.615, "O189": 1.619, "O247": 1.65, "Si166": 2.555}, "bond_angles_degrees": [98.7, 102.8, 103.0, 106.6, 108.9, 135.1], "iao_charge": 1.48, "iao_charge_in_the_clean_stack": 1.83}, {"atom": "Si166", "bonds_angstrom": {"Si118": 2.394, "Si119": 2.407, "Si147": 2.463, "Si161": 2.555}, "bond_angles_degrees": [97.6, 97.7, 99.7, 105.0, 120.5, 129.6], "iao_charge": -0.07, "iao_charge_in_the_clean_stack": 0.59}], "distances_across_the_defect_angstrom": {"Si161–Si166": 2.56}, "new_bonds_angstrom": {"Si161–Si166": 2.56}, "largest_move_of_a_host_atom_angstrom": {"within 5 Å": 0.42, "beyond": 0.25}, "included_correction_for_periodic_images_eV": 0.0}], "passivated_in_HSE06": [{"charge": "0", "net_spin_moment_mu_B": 0, "atoms": [{"atom": "N258", "bonds_angstrom": {"H259": 1.013, "Si161": 1.706, "Si166": 1.755}, "bond_angles_degrees": [110.2, 113.0, 135.3], "iao_charge": -1.02}, {"atom": "H259", "bonds_angstrom": {"N258": 1.013}, "iao_charge": 0.33}], "new_bonds_angstrom": {"Si161–N258": 1.71, "Si166–N258": 1.75, "N258–H259": 1.01}, "largest_move_of_a_host_atom_angstrom": {"within 5 Å": 0.2, "beyond": 0.19}, "included_correction_for_periodic_images_eV": 0.0, "near_atoms_angstrom": {"H259": [0.21, 0.45, -0.08], "N258": [-0.22, -0.45, 0.08], "Si161": [-0.54, -0.77, 1.72], "Si166": [-0.13, -1.42, -1.39], "O247": [-1.21, 0.47, 2.52], "O189": [0.82, -1.16, 2.52], "O224": [-1.54, -2.03, 1.8], "Si119": [1.48, -0.47, -2.83], "O238": [2.55, 1.77, -0.98], "O191": [3.12, -1.09, 1.26], "Si128": [3.27, 0.43, -1.62], "O256": [-1.63, 2.6, -2.12], "Si118": [-2.1, -1.61, -2.68], "Si154": [2.41, -1.28, 2.69], "O215": [-0.66, 3.83, 0.9], "Si147": [0.61, -3.75, -1.29], "Si5": [1.97, 3.24, -1.43], "Si120": [-0.1, 3.07, -2.7], "O226": [1.83, 4.0, -0.02]}}, {"charge": "−1", "net_spin_moment_mu_B": 1, "atoms": [{"atom": "N258", "bonds_angstrom": {"Si161": 1.637, "Si166": 1.642}, "bond_angles_degrees": [139.1], "iao_charge": -1.16}, {"atom": "H259", "bonds_angstrom": {"O256": 0.967}, "iao_charge": 0.41}, {"atom": "Si120", "bonds_angstrom": {"Si109": 2.31, "Si5": 2.312, "Si107": 2.333}, "bond_angles_degrees": [102.3, 116.8, 116.9], "iao_charge": -0.09, "iao_charge_in_the_clean_stack": 0.48}, {"atom": "O256", "bonds_angstrom": {"H259": 0.967, "Si115": 1.665}, "bond_angles_degrees": [118.1], "iao_charge": -0.82, "iao_charge_in_the_clean_stack": -0.87}], "new_bonds_angstrom": {"Si161–N258": 1.64, "Si166–N258": 1.64, "O256–H259": 0.97}, "broken_bonds_angstrom": {"Si120–O256": 2.92}, "largest_move_of_a_host_atom_angstrom": {"within 5 Å": 0.8, "beyond": 0.17}, "hirshfeld_spins": {"Si120": 0.51}, "hyperfine_couplings_MHz": [{"atom": "Si120", "isotope": "Si-29", "isotropic": -287.3, "principal_values": [-422.3, -220.5, -219.0]}, {"atom": "O256", "isotope": "O-17", "isotropic": -55.0, "principal_values": [-64.9, -50.2, -50.1]}, {"atom": "Si91", "isotope": "Si-29", "isotropic": -42.9, "principal_values": [-51.8, -39.0, -37.8]}, {"atom": "Si5", "isotope": "Si-29", "isotropic": 23.1, "principal_values": [16.8, 25.2, 27.1]}], "localised_orbitals": [{"eV": 0.38, "spin": "up", "filling": 1.0, "share_on_the_near_atoms": 0.48, "largest_shares": {"Si120": 0.37}}], "included_correction_for_periodic_images_eV": 0.1}, {"charge": "−2", "net_spin_moment_mu_B": 0, "atoms": [{"atom": "N258", "bonds_angstrom": {"Si161": 1.623, "Si166": 1.628}, "bond_angles_degrees": [149.1], "iao_charge": -1.16}, {"atom": "H259", "bonds_angstrom": {"O256": 0.991}, "iao_charge": 0.33}, {"atom": "Si120", "bonds_angstrom": {"Si5": 2.308, "Si109": 2.314, "Si107": 2.342}, "bond_angles_degrees": [97.0, 109.6, 109.9], "iao_charge": -0.41, "iao_charge_in_the_clean_stack": 0.48}, {"atom": "O256", "bonds_angstrom": {"H259": 0.991, "Si115": 1.636}, "bond_angles_degrees": [114.8], "iao_charge": -0.83, "iao_charge_in_the_clean_stack": -0.87}], "new_bonds_angstrom": {"Si161–N258": 1.62, "Si166–N258": 1.63, "O256–H259": 0.99}, "broken_bonds_angstrom": {"Si120–O256": 3.11}, "largest_move_of_a_host_atom_angstrom": {"within 5 Å": 1.25, "beyond": 0.21}, "localised_orbitals": [{"eV": 0.77, "spin": "both", "filling": 1.0, "share_on_the_near_atoms": 0.55, "largest_shares": {"Si120": 0.3, "H259": 0.12, "Si5": 0.06, "Si107": 0.05}}], "included_correction_for_periodic_images_eV": 0.32}], "hydrogen's_vibrations_in_r²SCAN": {"charge": "0", "stretches_with_only_that_bond's_atoms_moving_per_cm": [{"bond": "N258–H259", "length_angstrom": 1.015, "with_H": {"harmonic": 3510, "anharmonic_fundamental": 3365}, "with_D": {"harmonic": 2565, "anharmonic_fundamental": 2487}}]}, "higher_forms_with_the_passivant": {"charge 0": {"r²SCAN": [{"eV_higher": 2.02, "net_spin_moment_mu_B": 0, "new_bonds_angstrom": {"Si115–H259": 1.69, "Si161–N258": 1.64, "Si166–N258": 1.63, "Si168–H259": 1.65}, "broken_bonds_angstrom": {"Si115–Si168": 3.19}}, {"eV_higher": 2.14, "net_spin_moment_mu_B": 0, "new_bonds_angstrom": {"Si161–N258": 1.65, "Si166–N258": 1.66, "O256–H259": 0.99}}]}, "charge −1": {"HSE06": [{"eV_higher": 0.06, "net_spin_moment_mu_B": 1, "new_bonds_angstrom": {"Si115–H259": 1.49, "Si161–N258": 1.63, "Si166–N258": 1.63}, "broken_bonds_angstrom": {"Si115–Si168": 3.23}}]}, "charge −2": {"HSE06": [{"eV_higher": 0.04, "net_spin_moment_mu_B": 0, "new_bonds_angstrom": {"Si115–H259": 1.49, "Si161–N258": 1.62, "Si166–N258": 1.63}}], "r²SCAN": [{"eV_higher": 0.04, "net_spin_moment_mu_B": 0, "new_bonds_angstrom": {"Si161–N258": 1.63, "Si166–N258": 1.63, "O256–H259": 1.0}, "broken_bonds_angstrom": {"Si120–O256": 3.09}}]}}, "charges_tried_and_not_held_with_the_passivant": {"r²SCAN": {"+2": "a hole lay in the stack's own filled states, wholly or in part"}}, "run_times": ["r²SCAN relaxation in our DFT code, 18 runs (256 to 258 atoms): 65 to 561 s each on 16 vCPUs (AMD EPYC, AMD EPYC 9755, Intel Xeon).", "search of the defect's forms with the learned potential PET-MAD, 4 runs (256 to 258 atoms): 358 to 536 s each on 16 vCPUs (AMD EPYC, Intel Xeon).", "r²SCAN single point with a search for lower states in our DFT code, 4 runs (256 to 257 atoms): 113 to 429 s each on 16 vCPUs (AMD EPYC).", "r²SCAN rough single points on the proposed forms in our DFT code, 9 runs (256 to 258 atoms): 35 to 141 s each on 16 vCPUs (AMD EPYC, AMD EPYC 9755).", "relaxations with a learned potential, and not DFT, 12 runs (256 to 258 atoms): 5 to 14 s each on one shared H100.", "HSE06 relaxation in our DFT code, 2 runs (256 to 257 atoms): 22 to 28 s each on one H200.", "HSE06 single point with a search for lower states in our DFT code, 3 runs (256 to 257 atoms): 32 to 37 s each on one H200.", "HSE06 relaxation in our DFT code, 7 runs (256 to 258 atoms): 15 to 27 s each on one H100.", "HSE06 single point with a search for lower states in our DFT code, 4 runs (256 to 258 atoms): 34 to 47 s each on one H100.", "HISS single point with a search for lower states in our DFT code, 3 runs (256 to 257 atoms): 46 to 57 s each on one H200.", "HISS single point with a search for lower states in our DFT code, 4 runs (256 to 258 atoms): 49 to 81 s each on one H100.", "TASK single point with a search for lower states in our DFT code, 4 runs (256 to 257 atoms): 122 to 347 s each on 16 vCPUs (AMD EPYC, Intel Xeon).", "r²SCAN relaxation in our DFT code, 26 runs (257 to 258 atoms): 11 to 23 s each on one H100.", "r²SCAN single point with a search for lower states in our DFT code, 3 runs (258 atoms): 11 to 14 s each on one H100.", "TASK single point with a search for lower states in our DFT code, 3 runs (258 atoms): 12 to 14 s each on one H100.", "r²SCAN displacements of hydrogen in our DFT code (258 atoms): 425 s on 16 vCPUs (AMD EPYC 9755)."]}